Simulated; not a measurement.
{"formula": "Ca3VCl8", "space_group": "R-3m", "property": "magnetic ordering temperature, exchange couplings and magnons", "method": {"name": "r²SCAN+U+rVV10 (U = 1 eV on V) fit to collinear orders' energies, with a classical Monte Carlo", "program": "The DFT code and UppASD 6.0.2", "known_error": "On oxides and fluorides with a U it was mostly too low, and came within a quarter of the measured ordering temperature for 7 of 9 in our first test but only 1 of 11 in a second, where it gave 0.1 to 2 times the measured one, and it was far too high for a ferromagnetic iodide."}, "notes": ["These values belong to the calculated collinear order, which may well not be the real one, and another order would have others.", "The couplings are from the energies of collinear orders, with the relaxed crystal held. 6 runs were made, in cells of up to 24 atoms. The k-meshes have 18 to 25 points.", "The Curie–Weiss temperature is much rougher than an ordering temperature, and can have the wrong sign where couplings compete.", "A coupling's neighbours are the number of such pairs that an atom of its first site has, on average.", "With the same couplings, quantum spins S would have mean-field and Curie–Weiss temperatures (S + 1)/S times as large as these classical ones.", "With a U the couplings and magnons may still be too strong. Classical spins order too low, which can hide that in the temperature.", "The remaining notes are on the crystal's structure and ground state.", "In our tests on five chlorides and bromides, the gap in r²SCAN with a U was up to 1.5 eV too narrow.", "r²SCAN+U+rVV10 can choose the wrong magnetic order, or give one to a crystal that really has none."], "caution": "Some of these results are doubtful; see the notes after them.", "structure": {"cell": {"a": 7.927, "c": 17.194}, "sites": [["Ca", "9d", 0.5, 0, 0.5], ["V", "3b", 0, 0, 0.5], ["Cl", "6c", 0, 0, 0.2489], ["Cl", "18h", 0.1552, 0.8448, 0.5805]], "relaxed_in": "r²SCAN+U+rVV10 (U = 1 eV on V)", "starting_structure": "a calculated one from the Alexandria database"}, "values": {"neel_temperature_K": null, "mean_field_temperature_K": 0.78, "curie_weiss_temperature_K": -2.3, "model_keeps_the_order": true, "magnon_bandwidth_meV": 0.27, "fastest_magnon_speed_km_per_s": 0.22, "mean_spins_with_what_they_induce_μB": {"V": 3.0}, "chief_couplings": [{"pair": "V–V", "distance_Å": 7.33, "neighbours": 6, "spins": "67% opposed", "J_meV": -0.05}, {"pair": "V–V", "distance_Å": 7.93, "neighbours": 6, "spins": "67% opposed", "J_meV": -0.05}]}, "ground_state": {"method": "r²SCAN+U+rVV10", "program": "dft", "energy_above_hull_meV_per_atom": 41, "magnetic_order": "antiferromagnetic", "kind_of_order_is_decided_in_this_method": false}, "notes_on_the_results": {"notes": ["They are fitted to E = −Σ J e·e over pairs of unit vectors, so a positive J favours parallel spins. There are 2 couplings, out to 7.9 Å, which take in those of longer bonds. The fit misses the energies by 0.00 meV per spin, where those energies span 0.40 meV per spin.", "All of one atom's couplings add up to: V +0.20 meV. In such a sum each counts as positive where it favours this order. In the model, parallel spins lie 0.40 meV per spin above this order, with the structure held.", "Cooled in UppASD, the model ends in a spiral or canted state, under 0.01 meV per spin below this order. That gain is only 0.2% of the cooled state's energy. In that state the V–V pairs at 7.93 Å that are parallel in this order have a mean cosine of +0.81, and the V–V pairs at 7.93 Å that are opposed in this order have a mean cosine of −0.94. That is so near to this order that it counts as the same.", "In a classical Monte Carlo (UppASD) it orders at 0.28 K, against 0.78 K in mean field. Many other orders have almost the same energy, and the order in which the simulated sample began may only be frozen in, so the Monte Carlo's figure is an upper bound.", "The magnons are from linear spin-wave theory without anisotropy. The long waves' speed in the slowest direction couldn't be settled.", "The remaining notes are on the crystal's structure and ground state.", "The magnetic order is undecided, since the lowest states are too close to rank with confidence. The spins lie 7.3 Å or more apart and hardly couple, so they would be paramagnetic at all but the lowest temperatures.", "The gap depends on the order: in r²SCAN+U+rVV10 and on the same k-points, another state, with a net moment of 3.0 μB per formula unit, has a gap that is 0.10 eV narrower."]}, "run_times": {"this_property": ["r²SCAN+U+rVV10 single point, 6 runs (24 atoms, spin-polarised): from 11 s to 21 s (both of those: 18 k-points) on 16 vCPUs (Intel Xeon), summing to 1.7 min.", "UppASD, classical Heisenberg Monte Carlo temperature scan with the model's ground state and spin waves (2 spins and 12 couplings per cell, supercells of some thousands of spins): 36 s on 16 vCPUs (AMD EPYC).", "Together these used 36 vCPU-minutes."]}}